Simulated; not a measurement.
{"formula": "Mn4SiO4(TeO3)Br2", "space_group": "P2_1/m", "property": "lattice thermal conductivity", "of": {"temperature_K": 300}, "method": {"name": "the phonons' Boltzmann equation with three-phonon, four-phonon and isotope scattering but none by spins, and wave-like tunnelling between branches, on forces from r²SCAN+U+rVV10", "program": "The DFT code, phono3py 4.13 and FourPhonon 1.3, with our own scripts for the force constants", "known_error": "Our test against measurement left out runs that failed such a check."}, "notes": ["An element's sites are numbered in the order in which the structure lists them.", "Wavevectors q are in the reciprocal axes of the conventional cell.", "The values leave out spin–orbit coupling.", "The remaining notes are on the crystal's structure and ground state.", "In our tests on oxides of divalent Mn or Ni, the gap in r²SCAN with a U was mostly too narrow, by up to 1.8 eV.", "r²SCAN+U+rVV10 can choose the wrong magnetic order, or give one to a crystal that really has none."], "caution": "Some of these results are doubtful; see the notes after them.", "values": {"conductivity_W_per_m_K": null}, "structure": {"cell": {"a": 5.546, "b": 6.452, "c": 12.788, "beta": 93.67}, "sites": [["Mn", "2e", 0.0407, 0.25, 0.3218], ["Mn", "2e", 0.1495, 0.25, 0.8338], ["Mn", "4f", 0.3565, 0.0047, 0.133], ["Si", "2e", 0.8448, 0.25, 0.061], ["O", "2e", 0.1206, 0.25, 0.1143], ["O", "2e", 0.4909, 0.25, 0.7642], ["O", "2e", 0.848, 0.25, 0.9323], ["O", "4f", 0.1048, 0.5475, 0.2726], ["O", "4f", 0.2934, 0.5363, 0.9091], ["Te", "2e", 0.7051, 0.25, 0.652], ["Br", "2e", 0.1545, 0.25, 0.5196], ["Br", "2e", 0.5764, 0.25, 0.3233]], "relaxed_in": "r²SCAN+U+rVV10 (U = 1.7 eV on Mn)", "starting_structure": "a measured one from the Crystallography Open Database"}, "ground_state": {"method": "r²SCAN+U+rVV10", "program": "dft", "energy_above_hull_meV_per_atom": 0, "magnetic_order": "antiferromagnetic"}, "notes_on_the_results": {"notes": ["The conductivity isn't settled, since much of the heat would pass by tunnelling between modes, which this method overestimates in a crystal of weakly bound layers, chains or molecules.", "The solution itself came to 1.15 W/(m K), as a mean over directions. That and the figures below may be far off, and count as no values. The force constants were fitted to the forces in 36 randomly displaced supercells, with Born charges found by perturbation theory with PBEsol+U, on the crystal as relaxed in that, with a U of 3.9 eV on Mn.", "By direction, the solution came to 1.59 W/(m K) along a, 1.24 along b and 0.65 along c, and its principal values are 0.61, 1.24 and 1.60. The lowest lies 7° from the normal to a and b. The lowest isn't settled, since much of it is tunnelling between modes, which this method overestimates across weakly bound layers or chains.", "The forces are those of the antiferromagnetic state that was calculated, at 0 K. Its spins then have less symmetry than the crystal, so the fit averages the force constants over their domains, and misses the harmonic forces by 0.6%. Heat that the spins carry is left out, and so is their scattering of phonons. That scattering would lower the lattice's part, above all where the spins are disordered. In our test at 300 K, MnF₂, MnO and MnTe, and NiO and Fe₂O₃ with a U, came out at 0.7 to 1.4 times their measured conductivities, but Cr₂O₃ at 3.4 times.", "The heat capacity is 2.16 MJ/(m³ K). In displacements as large as classical thermal motion's, the cubic forces are 16% of the harmonic ones. The strongest bonds set that figure, which says little of a loosely held atom. Over all the modes, most of which carry little heat, the phonons' widths are on average 4.3% of their frequencies. Four-phonon collisions make 21% of the scattering of those that carry the heat.", "Half of the heat is carried by phonons below 37 cm⁻¹, and nine tenths below 201, in a spectrum that reaches 960 and whose widest gap runs from 739 to 846. Half is carried by free paths of over 8.4 nm, in modes that hold 0.78% of the heat capacity. Half is carried by phonons that are faster than 1.8 km/s, and half by those that live longer than 4.8 ps. These medians follow whichever modes still carry the heat, so more scattering can raise them.", "By frequency, in steps of 50 cm⁻¹ from zero, the shares of the heat are 61, 17, 8, 5, 4, 1 and 1%, with 4% above 350. By branch, counted from the lowest at each wavevector, the first 6 carry 19, 24, 7, 13, 3 and 3%, and the other 84 together 31%.", "These are the 8 modes with the largest shares of the heat on this mesh of 189 wavevectors, each with its number of equivalent wavevectors, its frequency, speed and lifetime, and their joint share: branch 4 at q = (1/9, 0, 0), ×2, 37 cm⁻¹, 5.2 km/s, 11 ps, 5.7%; branch 2 at q = (0, 1/7, 0), ×2, 18 cm⁻¹, 2.5 km/s, 28 ps, 3.9%; branch 2 at q = (1/9, 0, 0), ×2, 16 cm⁻¹, 2.5 km/s, 30 ps, 3.6%; branch 4 at q = (0, 0, 1/3), ×2, 30 cm⁻¹, 3.1 km/s, 12 ps, 3.3%; branch 1 at q = (0, 1/7, 0), ×2, 13 cm⁻¹, 2.3 km/s, 27 ps, 3.0%; branch 1 at q = (1/9, 1/7, 0), ×4, 20 cm⁻¹, 2.2 km/s, 13 ps, 2.3%; branch 1 at q = (1/9, 0, −1/3), ×2, 17 cm⁻¹, 2.3 km/s, 18 ps, 2.0%; branch 2 at q = (1/9, 1/7, 0), ×4, 25 cm⁻¹, 2.3 km/s, 9.5 ps, 1.8%. The modes nearest Γ also stand for the longer waves that the mesh misses, so their shares, and those of the lowest frequencies, depend on the mesh. The four-phonon rates are sampled at random, so the lifetime and share of a mode that is scattered mostly that way can be far off.", "It would be 21% higher without four-phonon scattering, the same with one isotope of each element, and the same by relaxation times. Tunnelling between modes gives 33% of it, or 0.38 W/(m K), which is left out of the shares of the heat above. Our own correction for the longest sound waves, which phono3py's mesh samples poorly, gives 10% of the conductivity. In grains of 100 nm, whose walls scatter every phonon, it is 1.02 W/(m K), or 89% as much. That includes 0.38 W/(m K) of tunnelling, which was calculated again with the walls' scattering added to the modes' widths. Of the heat in those grains, tunnelling aside, half is carried below 46 cm⁻¹ and nine tenths below 219, and the lowest three branches carry 45%. Tunnelling isn't calculated again for the mean values without four-phonon scattering and with one isotope of each element, but is held at 0.38 W/(m K).", "By the fitted force constants, the lowest optical mode at Γ is 31 cm⁻¹, moving the atoms mostly along b, with 84% of its kinetic energy on Br (84% on Br1); and the lowest mode of the waves that double the cell, at q = (0, 0, 1/2), is 7 cm⁻¹, moving the atoms mostly along b, with 39% of its kinetic energy on Mn (20% on Mn3), 24% on Te, 20% on O and 12% on Br (12% on Br2). Under 40 cm⁻¹ the fit can be off by tens of cm⁻¹, and can hide a weak instability. A mode can be low because its atoms are heavy, so these shares needn't show which atom is held most loosely.", "At 300 K its phonons are strongly damped. Heat then also shifts their frequencies, which is left out, and can change the value by a third or more.", "In its harmonic spectrum, by frozen waves, a mode at Γ or on the zone's boundary is too soft, beside the calculation's noise, to be sure of its frequency or that it's real.", "The remaining notes are on the crystal's structure and ground state.", "In its magnetic order, a distortion strains the crystal by up to 0.2% and shifts atoms by up to 0.02 Å, which is averaged out in the structure that is given."]}, "run_times": {"this_property": ["Drawing of randomly displaced supercells: 4 s on 4 vCPUs (AMD EPYC).", "r²SCAN+U+rVV10 single point, 40 runs (spin-polarised): from 26 s (180 atoms, 1 k-point) to 6.5 min (300 atoms, 2 k-points) on 16 vCPUs, summing to 88 min.", "PBEsol+U single point (60 atoms, 12 k-points, spin-polarised): 32 s on 16 vCPUs (Intel Xeon).", "PBEsol+U relaxation, 2 runs (60 atoms, spin-polarised): 1.8 min (48 k-points, 2 steps) and 2.1 min (12 k-points, 10 steps) on 16 vCPUs.", "PBEsol+U single point with band energies, 2 runs (60 atoms, 48 k-points, spin-polarised): 2.7 min (bands at 31 k-points) and 3.4 min (bands at 63 k-points) on 16 vCPUs (Intel Xeon).", "PBEsol+U DFPT permittivity and Born charges with their ground state (60 atoms, 20 k-points, further k-points of its own for the field's response, spin-polarised): 6.5 min on 16 vCPUs (Intel Xeon).", "phono3py and FourPhonon, phonon Boltzmann transport with three-phonon scattering and randomly sampled four-phonon processes, after a fit of force constants to given forces (30 atoms, 189 three-phonon q-points): 9.2 min on 16 vCPUs (AMD EPYC).", "Together these used 30 vCPU-hours."]}}